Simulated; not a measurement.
{"formula": "SrBi2Nb2O9", "space_group": "Cmc2_1", "property": "the optical frequencies, with the atoms that move in each", "method": {"name": "lattice dynamics at Γ, starting from the crystal as relaxed in MS2", "program": "VASP 6.6.1", "run_in": "MS2", "as_run": ["VASP calculated the vibrations at Γ from displacements in MS2, for the relaxed crystal."], "in_general": "The harmonic frequencies at the zone centre of the primitive cell are calculated in the ground state's own method and magnetic order, for a metal or an insulator. They leave out the longitudinal shift, anharmonicity and the rest of the zone, so they can't show that a crystal is stable. Against 15 or more crystals' measurements, r²SCAN's and HSE06's highest frequency was typically 2 or 3% off, more if soft. Our DFT code gives the force constants, or VASP the forces on displaced atoms, from which our own scripts take them. The scripts impose the crystal's symmetry and the acoustic sum rule, and find the modes."}, "notes": ["VASP calculated the vibrations at Γ from displacements in MS2, for the relaxed crystal."], "values": {"lowest_optical_vibration_at_Γ_in_cm⁻¹": 39, "highest_vibration_at_Γ_without_the_longitudinal_shift_in_cm⁻¹": 879}, "structure": {"cell": {"a": 24.904, "b": 5.563, "c": 5.578}, "sites": [["Sr", "4a", 0, 0.2492, 0], ["Bi", "8b", 0.1998, 0.2184, 0.0737], ["Nb", "8b", 0.0838, 0.2507, 0.4956], ["O", "4a", 0, 0.2974, 0.4627], ["O", "8b", 0.0676, 0.0205, 0.7385], ["O", "8b", 0.0853, 0.4718, 0.1945], ["O", "8b", 0.1571, 0.1807, 0.4619], ["O", "8b", 0.2492, 0.4827, 0.285]], "relaxed_in": "MS2", "starting_structure": "a calculated one from the Materials Project"}, "notes_on_the_results": {"notes": ["Optical vibrations at Γ in cm⁻¹, each with the element that has the largest share of its kinetic energy: 39 (54% Bi), 45 (50% Bi), 46 (86% Bi), 50 (54% Bi), 70 (82% Bi), 76 (72% Bi), 77 (97% Bi), 79 (87% Bi), 98 (78% Bi), 99 (58% O), 103 (53% O), 105 (56% Nb), 121 (62% Bi), 125 (43% O), 132 (51% O), 138 (84% Sr), 139 (56% Sr), 142 (80% Bi), 144 (56% Nb), 144 (60% O), 151 (86% Bi), 154 (63% Sr), 161 (83% O), 164 (58% Sr), 170 (42% Sr), 178 (46% O), 180 (55% Sr), 199 (72% O), 204 (76% O), 206 (68% O), 222 (61% O), 223 (74% O), 225 (88% O), 229 (64% O), 235 (87% O), 244 (87% O), 246 (81% O), 247 (92% O), 260 (87% O), 262 (96% O), 267 (89% O), 271 (55% O), 279 (83% O), 302 (98% O), 306 (95% O), 306 (92% O), 308 (64% Nb), 321 (55% O), 322 (68% O), 325 (70% Nb), 325 (97% O), 345 (88% O), 356 (98% O), 357 (54% Nb), 361 (98% O), 397 (98% O), 413 (93% O), 414 (100% O), 419 (88% O), 428 (93% O), 432 (100% O), 435 (98% O), 443 (87% O), 444 (91% O), 445 (96% O), 479 (99% O), 503 (96% O), 533 (96% O), 550 (98% O), 566 (99% O), 569 (98% O), 586 (97% O), 606 (93% O), 623 (86% O), 624 (89% O), 630 (86% O), 641 (86% O), 731 (97% O), 776 (87% O), 879 (99% O), 879 (99% O). In a polar crystal these are the transverse frequencies.", "Each element's frequency in cm⁻¹, if one of its atoms moved in every primitive cell, all in step, with the other atoms held, as a root mean square over sites and directions: Sr 156, Bi 117, Nb 287 and O 427. The root mean square of all the frequencies at Γ, with the three acoustic ones as zero, is 364 cm⁻¹."]}, "run_times": {"this_calculation": ["VASP, MS2 forces in one displaced cell for Γ phonons, 44 runs (28 atoms, 48 k-points): 8.4 to 22 min each on 16 vCPUs, summing to 9.7 h."]}}